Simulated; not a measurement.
{"formula": "Ta2O5", "space_group": "C2/m", "property": "Raman spectrum", "method": {"name": "harmonic modes at Γ, from force constants, Born charges and Raman tensors by perturbation theory in r²SCAN, with Placzek's formula for a powder's areas at 532 nm and 300 K, off resonance", "program": "The DFT code, with our own scripts for the modes, their symmetries and their areas", "known_error": "In our tests on 40 insulators, half of 110 measured Raman lines were met within 1.4%, and nine in ten within 7%; the line of largest area was the one that is measured strongest in 8 of 10 crystals (whose spectra we took from memory), and no efficiency was set against a measured one."}, "notes": ["Strongest means of largest area. Widths aren't calculated, and a narrow line may stand taller.", "Only a few kinds of bond are examined in naming a mode's motion, so it may also stretch others.", "The values leave out spin–orbit coupling.", "The remaining notes are on the crystal's structure and ground state.", "The gap in r²SCAN is typically 20 to 30% too narrow, by our tests."], "caution": "Some of these results are doubtful; see the notes after them.", "values": {"lines_allowed_by_symmetry": 9, "strongest_line_cm-1": 63, "strongest_line_percent_of_area": 41, "strongest_line_efficiency_1e-9_per_cm_per_sr": 2800, "total_efficiency_1e-9_per_cm_per_sr": 6800, "lines": [{"frequency_cm-1": 63, "symmetry": "Ag", "area_percent_of_strongest": 100, "kinetic_energy_and_motion": "Ta 97%"}, {"frequency_cm-1": 108, "symmetry": "Bg", "area_percent_of_strongest": 13, "kinetic_energy_and_motion": "Ta 98%"}, {"frequency_cm-1": 191, "symmetry": "Bg", "area_percent_of_strongest": 9, "kinetic_energy_and_motion": "O 99%"}, {"frequency_cm-1": 221, "symmetry": "Ag", "area_percent_of_strongest": 1, "kinetic_energy_and_motion": "O 58%, Ta 42%"}, {"frequency_cm-1": 275, "symmetry": "Ag", "area_percent_of_strongest": 16, "kinetic_energy_and_motion": "O 72%, Ta 28%"}, {"frequency_cm-1": 288, "symmetry": "Ag", "area_percent_of_strongest": 15, "kinetic_energy_and_motion": "O 73%, Ta 27%"}, {"frequency_cm-1": 499, "symmetry": "Ag", "area_percent_of_strongest": 3, "kinetic_energy_and_motion": "O 95%; stretches Ta–O"}, {"frequency_cm-1": 571, "symmetry": "Ag", "area_percent_of_strongest": 80, "kinetic_energy_and_motion": "O 98%; stretches Ta–O"}, {"frequency_cm-1": 679, "symmetry": "Bg", "area_percent_of_strongest": 10, "kinetic_energy_and_motion": "O 99%; stretches Ta–O"}], "optical_modes_by_where_symmetry_allows_them": {"Raman": "6Ag + 3Bg", "infrared": "3Au + 6Bu"}, "mean_electronic_permittivity": 4.7}, "measured": ["Measured on Ta2O5 (phase not stated): electronic permittivity 4.84 (refractive index squared)."], "structure": {"cell": {"a": 12.996, "b": 3.836, "c": 3.879, "beta": 90.36}, "sites": [["Ta", "4i", 0.1459, 0, 0.0296], ["O", "2a", 0, 0, 0], ["O", "4i", 0.1491, 0, 0.5081], ["O", "4i", 0.3148, 0, 0.9983]], "relaxed_in": "r²SCAN", "starting_structure": "a calculated one from the Open Quantum Materials Database"}, "ground_state": {"method": "r²SCAN", "program": "dft", "energy_above_hull_meV_per_atom": 14, "magnetic_order": "none"}, "notes_on_the_results": {"notes": ["The line at 571 cm⁻¹ is 80% as strong as the strongest, so a small error could make them change places.", "In the vibration at 63 cm⁻¹, with the largest move of an atom taken as 0.1 Å, the first-order changes of length include −0.05 to +0.05 Å for Ta–O (1.86 to 2.20 Å long, and changing most at 1.86).", "For the three strongest lines, the sites with at least 15% of the kinetic energy are: Ta (97%) in the Ag line at 63 cm⁻¹; O2 (92%) in the Ag line at 571 cm⁻¹; O3 (64%) and Ta (28%) in the Ag line at 275 cm⁻¹. An element's sites are numbered in the structure's order.", "A separate calculation of its harmonic spectrum, by frozen waves, found no imaginary mode at its own wavevectors.", "The remaining notes are on the crystal's structure and ground state.", "The crystal lies 14 meV per atom above another structure of this formula, one built by analogy with a form of Nb₂O₅, in space group C2/c."]}, "run_times": {"this_property": ["r²SCAN DFPT Γ-point phonons, permittivity and Born charges with their ground state (7 atoms, 100 k-points, further k-points of its own for the field's response): 16 s on 16 vCPUs (AMD EPYC).", "r²SCAN DFPT Raman tensors and χ⁽²⁾ with their ground state (7 atoms, 4×4×4 k-mesh, 8×8×8 k-mesh for the density and further k-points of its own for the field's response): 36 s on 16 vCPUs (AMD EPYC).", "Together these used 14 vCPU-minutes."]}}